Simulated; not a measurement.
{"property": "how strain changes a hop's barrier", "host": "zinc-blende ZnSe", "formula": "ZnSe", "defect": "an interstitial Cr", "symbol": "Cr_i", "method": "Plane-wave PAW DFT, in a supercell of 256 sites with one k-point away from Γ, Gaussian smearing of 0.01 eV and no symmetry, at 0 K and without vibrations, dispersion or spin–orbit coupling. The starts are the lowest form and the highest saddle of the lowest path for long-range travel that a search with elastic bands had found in r²SCAN, without strain and with an older build. r²SCAN relaxed the atoms to 0.005 eV/Å without strain, and to 0.01 at each strain of the series. The saddle, to twice those forces, came from a minimum-mode search that tested its curvature and order once but not its ends, and was mostly followed by relaxations across that mode and our own Newton steps along it. HSE06 and PBEsol each moved the atoms again, without strain. Each method has its own lattice and elastic constants, and its cutoff's middle is 570 eV in r²SCAN, 390 eV in HSE06 and 390 eV in PBEsol. Each relaxed cell was searched for lower electronic states, with an open shell's net spin held. A strained one starts from the unstrained structure and magnetic order, so another form may come lower under strain. Dipoles come from the stress less the perfect supercell's, averaged over the defect's own symmetry. Charged formation energies have Kumagai and Oba's correction, with r²SCAN's static permittivity and its slope in the strain. Their dipoles take the band edge's own slope, in place of the program's estimated offset. A barrier is a plain difference of energies.", "known_error": "This kind missed its check against measurements. The main methods missed five measured migration volumes, all small, by 93% of their mean size on average. Only one was in a host with a gap, germanium, where r²SCAN has the right sign but over twice the size. No saddle's anisotropy was checked. A migration volume can depend on the supercell's size, mostly in oxides and Ge. In r²SCAN a larger supercell changed 13 of 77 migration volumes by over 10% and 0.5 Å³, with a median of 19% among those. Ten of them were among the 32 in oxides, and two among the five in Ge.", "definitions": "Strain and stress are positive in tension. The conventional cell's a lies along x and its b in the plane of x and y, and tensors are listed as xx, yy, zz, yz, xz and xy. The elastic dipole is minus the formation energy's slope in the strain, with the atoms' chemical potentials fixed. The relaxation volume is that energy's slope in the pressure, where 1 Å³ is 6.24 meV/GPa. It's the crystal's change of volume at a fixed number of sites. An atom's listed neighbours are only its nearest, and may leave out bonds that are over about a tenth longer. A charged defect's values depend on where its electrons go, and have the Fermi level tied to the valence band's top unless they name the conduction band. Where a strain splits either edge, dipoles and slopes take its mean. The barrier is the saddle's energy over the lowest form's, which needn't lie beside it, and leaves out the defect's formation. The migration dipole is the saddle's less the mean over the lowest form's orientations, and a positive migration volume means that pressure raises the barrier. Under biaxial strain the crystal is a film on the named plane with a free face, and under uniaxial stress a bar along the named direction with free sides, both by linear elasticity. Slopes are for the printed orientation under each equivalent plane or direction. The series takes at each sign the one that lowers the energy most, as if the defect could turn, and does so for the form and the saddle separately, so it gives the easiest copy of this hop, which needn't be enough for long-range travel. The barrier's slopes hold only while a strain splits the lowest form's orientations by less than kT.", "notes": ["Another form lay within 0.15 eV of the lowest, and could fall below it under strain.", "This charge needn't be the stable one at a given Fermi level."], "host_crystal": {"space_group": "F-43m", "a_b_c_Å": {"r²SCAN": [5.667, 5.667, 5.667], "HSE06": [5.701, 5.701, 5.701], "PBEsol": [5.634, 5.634, 5.634]}, "volume_per_atom_Å3": {"r²SCAN": 22.74, "HSE06": 23.16, "PBEsol": 22.35}, "bulk_modulus_GPa": {"r²SCAN": 65, "HSE06": 62, "PBEsol": 65}, "elastic_constants_in_r²SCAN_GPa": {"C11": 90, "C12": 53, "C44": 41}, "band_gap_eV": {"r²SCAN": 1.88, "HSE06": 2.34, "PBEsol": 1.24}, "gap_under_pressure_meV_per_GPa": {"r²SCAN": 65.7, "HSE06": 72.1, "PBEsol": 60.9}}, "lowest_form": {"charge": 1, "net_spin_μB": 5, "structure_in_r²SCAN": {"point_group_within_0.04_Å": "-43m", "in_words": "One Cr lies between the sites, with 4 Se at 2.56 Å and 6 Zn at 2.91 Å. The largest moments, in μB, are 4.07 on Cr, 0.13 on Se, 0.13 on Se and 0.13 on Se.", "nearest_atoms_Å": ["Cr 0.00 0.00 0.00", "Se -1.48 -1.48 -1.48", "Se 1.48 1.48 -1.48", "Se 1.48 -1.48 1.48", "Se -1.48 1.48 1.48", "Zn 0.00 0.00 2.91", "Zn 0.00 0.00 -2.91", "Zn 0.00 -2.91 0.00", "Zn 2.91 0.00 0.00", "Zn -2.91 0.00 0.00", "Zn 0.00 2.91 0.00"]}, "Bader_charges_and_volumes_in_r²SCAN": "Cr +0.78 e and 14.2 Å³; the perfect host's Se -0.84 e and 30.9 Å³; the perfect host's Zn +0.84 e and 14.6 Å³", "elastic_dipole_eV": {"r²SCAN": [6.9, 6.9, 6.9, 0.0, 0.0, 0.0], "HSE06": [6.7, 6.7, 6.7, 0.0, 0.0, 0.0], "PBEsol": [6.1, 6.1, 6.1, 0.0, 0.0, 0.0]}, "relaxation_volume_Å3": {"r²SCAN": 16.8, "HSE06": 17.2, "PBEsol": 15.0}, "relaxation_volume_with_the_Fermi_level_at_the_conduction_band_Å3": {"r²SCAN": 27.4, "HSE06": 28.7, "PBEsol": 24.8}}, "saddle": {"charge": 1, "net_spin_μB": 5, "structure_in_r²SCAN": {"point_group_within_0.04_Å": "3m", "in_words": "One Cr lies between the sites, with 3 Se at 2.49 Å and 3 Zn at 2.60 Å. The largest moments, in μB, are 4.09 on Cr, 0.13 on Se, 0.13 on Se and 0.13 on Se.", "nearest_atoms_Å": ["Cr 0.00 0.00 0.00", "Se 0.77 0.77 -2.23", "Se 0.77 -2.23 0.77", "Se -2.23 0.77 0.77", "Zn -0.77 -0.77 2.37", "Zn 2.37 -0.77 -0.77", "Zn -0.77 2.37 -0.77"]}, "Bader_charges_and_volumes_in_r²SCAN": "Cr +0.78 e and 14.6 Å³", "elastic_dipole_eV": {"r²SCAN": [8.9, 8.9, 8.9, -0.9, -0.9, -0.9], "HSE06": [8.4, 8.4, 8.4, -1.0, -1.0, -1.0], "PBEsol": [8.3, 8.3, 8.3, -0.8, -0.8, -0.8]}, "relaxation_volume_Å3": {"r²SCAN": 21.8, "HSE06": 21.7, "PBEsol": 20.4}, "relaxation_volume_with_the_Fermi_level_at_the_conduction_band_Å3": {"r²SCAN": 32.3, "HSE06": 33.2, "PBEsol": 30.1}}, "hop": {"largest_moves_between_its_ends": "Cr by (1.4, 1.4, 1.4) Å", "barrier_eV": {"r²SCAN": 0.38, "HSE06": 0.39, "PBEsol": 0.4}, "migration_dipole_eV": {"r²SCAN": [2.0, 2.0, 2.0, -0.9, -0.9, -0.9], "HSE06": [1.7, 1.7, 1.7, -1.0, -1.0, -1.0], "PBEsol": [2.2, 2.2, 2.2, -0.8, -0.8, -0.8]}, "migration_volume_Å3": {"r²SCAN": 4.9, "HSE06": 4.5, "PBEsol": 5.3}, "slopes_of_the_barrier": {"meV_per_%_of_biaxial_strain": {"(0 0 1), (0 1 0), (1 0 0)": {"r²SCAN": -17, "HSE06": -15, "PBEsol": -17}}, "meV_per_%_of_strain_under_uniaxial_stress": {"[1 1 0], [0 1 1], [1 0 1]": {"r²SCAN": 1, "HSE06": 3, "PBEsol": -1}, "[1 -1 0], [1 0 -1], [0 1 -1]": {"r²SCAN": -18, "HSE06": -18, "PBEsol": -16}}}, "classical_rates_with_an_assumed_prefactor_of_1e13_per_s": {"at_400_°C": {"log10_of_hops_per_s": {"r²SCAN": 10.2, "HSE06": 10.1, "PBEsol": 10.0}, "factor_at_1_GPa_of_pressure": {"r²SCAN": 0.59, "HSE06": 0.62, "PBEsol": 0.56}, "range_of_the_methods_in_decades": 0.2}}}, "agreement_of_the_methods": "Each of the defect's volumes and slopes has 3 methods. Of the 7 that aren't close to zero, they agree on every sign, and their range is a median 12% of the largest size.", "series_in_r²SCAN": {"hydrostatic_pressure": {"volume_change_%": [-1.5, 0.0, 1.5], "pressure_GPa": [1.02, 0.0, -0.95], "lowest_form": {"mean_distance_from_Cr_to_its_4_nearest_Se_Å": [2.548, 2.556, 2.563]}, "saddle": {"mean_distance_from_Cr_to_its_3_nearest_Se_Å": [2.479, 2.487, 2.495]}, "barrier_eV": [0.406, 0.376, 0.346]}, "biaxial_strain_on_(0 0 1)_unless_another_is_named": {"strain_%": [-2.0, -1.0, 0.0, 1.0, 2.0], "stress_GPa": [-1.73, -0.84, 0.0, 0.78, 1.52], "volume_change_per_unit_strain": 0.83, "lowest_form": {"mean_distance_from_Cr_to_its_4_nearest_Se_Å": [2.547, 2.551, 2.556, 2.56, 2.563]}, "saddle": {"mean_distance_from_Cr_to_its_3_nearest_Se_Å": [2.479, 2.483, 2.487, 2.492, 2.497]}, "barrier_eV": [0.409, 0.392, 0.376, 0.359, 0.343]}, "uniaxial_stress_along_[1 1 0]_unless_another_is_named": {"strain_%": [-1.0, 0.0, 1.0], "stress_GPa": [-0.83, 0.0, 0.8], "volume_change_per_unit_strain": 0.42, "lowest_form": {"mean_distance_from_Cr_to_its_4_nearest_Se_Å": [2.553, 2.556, 2.557]}, "saddle": {"direction": ["[1 1 0]", null, "[1 -1 0]"], "mean_distance_from_Cr_to_its_3_nearest_Se_Å": [2.487, 2.487, 2.492]}, "barrier_eV": [0.374, 0.376, 0.359]}}, "run_times": ["r²SCAN relaxation and search for lower states of the perfect supercell, in the DFT code (256 atoms): 510 s on 32 vCPUs (Intel Xeon).", "r²SCAN relaxation and search for lower states, in the DFT code (257 atoms): 1,243 s on 32 vCPUs (AMD EPYC 9755).", "r²SCAN relaxations and searches for lower states under strain of the perfect supercell, in the DFT code, 4 runs (256 atoms): 1,043 to 2,031 s each on 32 vCPUs (AMD EPYC, Intel Xeon).", "r²SCAN relaxations and searches for lower states under strain, in the DFT code (257 atoms): 9,416 s on 32 vCPUs (AMD EPYC 9755).", "r²SCAN saddle search and search for lower states, in the DFT code (257 atoms): 6,335 s on 32 vCPUs (AMD EPYC 9755).", "r²SCAN saddle searches and searches for lower states under strain, in the DFT code (257 atoms): 7,775 s on 32 vCPUs (Intel Xeon 6975P-C).", "HSE06 relaxation and search for lower states of the perfect supercell, in the DFT code (256 atoms): 89 s on one H100.", "HSE06 relaxation and search for lower states, in the DFT code (257 atoms): 103 s on one H100.", "HSE06 saddle search and search for lower states, in the DFT code (257 atoms): 103 s on one H100.", "PBEsol relaxation and search for lower states of the perfect supercell, in the DFT code (256 atoms): 365 s on 32 vCPUs (AMD EPYC 9755).", "PBEsol relaxation and search for lower states, in the DFT code (257 atoms): 488 s on 32 vCPUs (Intel Xeon 6975P-C).", "PBEsol saddle search and search for lower states, in the DFT code (257 atoms): 483 s on 32 vCPUs (Intel Xeon 6975P-C)."]}